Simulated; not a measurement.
{"formula": "CrRhP", "space_group": "Pnma", "property": "magnetic ground state among collinear orders", "method": {"name": "r²SCAN", "program": "dft", "known_error": "On metals of V to Ni other than oxides and halides in our tests, it told rightly whether a magnet has a net moment or is an antiferromagnet in 82 of 96, made strong magnets' net moments 14% too large on average, and gave moments to 13 of 22 that have no magnetic order. Its competing phases and elements may have used any of our builds. Put on one zero, their energies agreed within 0.13 meV per atom in nine of ten, but about one magnetic run in fifty ended in another state."}, "notes": ["The moments are spins alone, and a site's is that within a sphere whose radius is about 0.4 of its atom's shortest bond.", "Plain r²SCAN's moments in the antiferromagnetic metals that we tested were about right where the measured ones are large, but 1 to 2 μB too high where those are about 2 μB or less. Plain r²SCAN also gives moments, small or large, to many metals that have no magnetic order.", "r²SCAN's large moments on Cr made several metals' volumes over 5% too large in our tests."], "caution": "Some of these results are doubtful; see the notes after them.", "values": {"magnetic_order": "antiferromagnetic", "kind_of_order_is_decided_in_this_method": true, "net_moment_μB_per_formula_unit": 0.0, "site_moments_μB": {"Cr": [3.14, -3.14, 3.11, -3.11], "Rh": [0.07, -0.07, 0.02, -0.02], "P": 0.0}, "list_of_orders": [{"order": "the ground state's order (spins opposed in all of the Cr–Cr pairs at 3.09 Å and half at 3.25 Å)", "energy_meV_per_magnetic_atom": -122}, {"order": "spins opposed in none of the Cr–Cr pairs at 3.09 Å and all at 3.25 Å", "energy_meV_per_magnetic_atom": -69}, {"order": "spins opposed in half of the Cr–Cr pairs at 3.09 Å and all at 3.25 Å", "energy_meV_per_magnetic_atom": -56}, {"order": "spins opposed in all of the Cr–Cr pairs at 3.09 Å and all at 3.25 Å", "energy_meV_per_magnetic_atom": -55}, {"order": "parallel spins", "energy_meV_per_magnetic_atom": 0}]}, "structure": {"cell": {"a": 6.184, "b": 3.674, "c": 7.107}, "sites": [["Cr", "4c", 0.0239, 0.25, 0.1612], ["Rh", "4c", 0.1516, 0.25, 0.5701], ["P", "4c", 0.2687, 0.25, 0.8747]], "relaxed_in": "r²SCAN", "starting_structure": "a calculated one from the Open Quantum Materials Database"}, "ground_state": {"method": "r²SCAN", "program": "dft", "energy_above_hull_meV_per_atom": 0}, "notes_on_the_results": {"notes": ["By their coarse meshes of k-points, the list's energies can be several meV off.", "Spins are opposed in all of the Cr–Cr pairs at 2.95 Å and in half at 3.34 Å. The spins form (101) layers 1.5 to 3.2 Å apart, two up and two down.", "This is the lowest state found from 13 collinear starts. The list's distances and energies, per Cr, are from rougher runs with fewer k-points, on the structure relaxed from parallel spins. With the two compared states relaxed and with the full k-points, this state lies 156 meV per Cr below parallel spins. The list leaves out further states, from −50 up.", "In its magnetic order, a distortion shifts atoms by up to 0.03 Å, which is averaged out in the structure that is given.", "The ground state's bands, in r²SCAN, touch or overlap only slightly, and that functional can close a real gap."]}}